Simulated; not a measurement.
{"formula": "V5Si4", "space_group": "P4_12_12", "property": "Bader charges", "method": {"name": "r²SCAN, with Bader's analysis of the density", "program": "our DFT code", "known_error": "In our tests on over 100 crystals, our DFT code's and VASP's mean charges of an element differed by 0.01 e in the median, and by about 0.3 e at most, in perchlorates, where our DFT code's match a calculation with all the electrons."}, "notes": ["Sites are numbered by element in the order of the structure's list, and are given only where an element's atoms differ by 0.05 e or more.", "A Bader charge is not an oxidation state: in a salt it's usually smaller, and in an alloy it also counts how the atoms share the space.", "Our own script averages the atoms' charges, and gives any maximum of the density on a bond between two like atoms of a non-metal or metalloid to those atoms.", "Electrons between the atoms, as in an electride, count as an atom's unless the density has a maximum there.", "The remaining notes are on the crystal's structure and ground state.", "r²SCAN can give a metal moments that are too large, or that the real one lacks, and can choose the wrong order."], "structure": {"cell": {"a": 6.383, "c": 11.659}, "sites": [["V", "4a", 0.1654, 0.1654, 0], ["V", "8b", 0.0102, 0.8474, 0.1223], ["V", "8b", 0.0109, 0.3355, 0.2217], ["Si", "8b", 0.0383, 0.3058, 0.8143], ["Si", "8b", 0.137, 0.7928, 0.9188]], "relaxed_in": "r²SCAN", "starting_structure": "a calculated one from the Open Quantum Materials Database"}, "values": {"mean_charges_e": {"V": 0.88, "Si": -1.1}, "charges_of_unlike_sites_e": {"V1": 0.85, "V2": 0.78, "V3": 0.98}, "mean_basin_volumes_Å3": {"V": 10.4, "Si": 16.6}}, "ground_state": {"method": "r²SCAN", "program": "our DFT code", "energy_above_hull_meV_per_atom": 77, "magnetic_order": "ferromagnetic"}, "run_times": {"this_property": ["Our DFT code, r²SCAN single point with Bader charges (36 atoms, 192 k-points, spin-polarised): 4.8 min on 16 vCPUs (Intel Xeon)."]}}